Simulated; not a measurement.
{"formula": "Tm2(C2O4)3·6H2O", "space_group": "P-1", "property": "point defect", "of": {"defect": "O vacancy", "site_is_one_of": [["O", "2i", 0.0484, 0.5134, 0.7327], ["O", "2i", 0.0707, 0.744, 0.9631], ["O", "2i", 0.0948, 0.9705, 0.6726], ["O", "2i", 0.2179, 0.1502, 0.4476], ["O", "2i", 0.2216, 0.9082, 0.1031], ["O", "2i", 0.2842, 0.6432, 0.4645], ["O", "2i", 0.3511, 0.3271, 0.95], ["O", "2i", 0.4294, 0.4484, 0.1937], ["O", "2i", 0.4726, 0.0123, 0.7702]]}, "method": {"name": "r²SCAN+rVV10 supercell at one k-point, searched from several starting structures in PBEsol, corrected for its size, and set against HSE06's band edges", "program": "VASP 6.6.1, with our DFT code for the band edges and the permittivity, and pydefect 0.10.1 for the correction", "known_error": "Seven anion vacancies' levels were 0.6 eV from measured ones on average; formation energies were 0.5 eV off for Schottky and Frenkel pairs, nearly all in halides, and a like calculation of neutral oxygen vacancies was 0.8 eV off."}, "notes": ["The remaining notes are on the crystal's structure and ground state.", "Tm is calculated as trivalent, with its 4f electrons held in the core, so their moment and levels are left out. Its PAW file is pslibrary's, regenerated with an added f projector that was set by agreement with VASP.", "Tm's empty 4f level may really lie below the conduction band, and narrow the gap.", "The gap in r²SCAN+rVV10 is usually too narrow, unless a real 4f level lies inside it."], "caution": "Some of these results are doubtful; see the notes after them.", "structure": {"cell": {"a": 6.208, "b": 6.508, "c": 9.219, "alpha": 76.99, "beta": 81.65, "gamma": 80.36}, "sites": [["Tm", "2i", 0.1961, 0.2051, 0.1967], ["H", "2i", 0.1395, 0.5468, 0.6358], ["H", "2i", 0.1483, 0.4393, 0.806], ["H", "2i", 0.2975, 0.5883, 0.3735], ["H", "2i", 0.422, 0.6952, 0.4616], ["H", "2i", 0.3379, -0.0058, 0.7323], ["H", "2i", 0.4351, 0.1207, 0.8309], ["C", "2i", 0.0842, 0.8991, 0.0193], ["C", "2i", 0.0901, 0.036, 0.5338], ["C", "2i", 0.4785, 0.4656, 0.9293], ["O", "2i", 0.0484, 0.5134, 0.7327], ["O", "2i", 0.0707, 0.744, 0.9631], ["O", "2i", 0.0948, 0.9705, 0.6726], ["O", "2i", 0.2179, 0.1502, 0.4476], ["O", "2i", 0.2216, 0.9082, 0.1031], ["O", "2i", 0.2842, 0.6432, 0.4645], ["O", "2i", 0.3511, 0.3271, 0.95], ["O", "2i", 0.4294, 0.4484, 0.1937], ["O", "2i", 0.4726, 0.0123, 0.7702]], "relaxed_in": "r²SCAN+rVV10", "starting_structure": "a measured one from the Crystallography Open Database"}, "values": {"stable_charges": null, "transition_levels": null, "formation_energy_with_fermi_level_at_valence_band_top_eV": null, "formation_energy_with_fermi_level_in_mid_gap_eV": null}, "ground_state": {"method": "r²SCAN+rVV10", "program": "our DFT code", "energy_above_hull_meV_per_atom": 21, "magnetic_order_without_4f_moments": "none"}, "notes_on_the_results": {"notes": ["The perfect crystal gains by a distortion that a defect or a carrier set off in another calculation, so it is probably unstable at 0 K, and these numbers are for the undistorted form.", "Charges from +2 to −2 were calculated, in a supercell of 114 atoms whose images lie 9.7 Å apart. There, at one mean-value k-point, away from Γ, VASP relaxed 15 defect structures with PBEsol, and then, with r²SCAN+rVV10, the best at each charge that the defect held. A relaxation stops, often at its first step in the second functional, once it is predicted to gain under 4 meV more in the first or 8 meV in the second, and that gain is counted. One that runs out of steps may have up to 50 meV left. The size correction (after Kumagai and Oba) uses a static permittivity taken as 5 to 166 by axis. In our DFT code's perturbation theory with r²SCAN a polar vibration is imaginary, at 28i cm⁻¹, so the crystal has no static permittivity of its own, and that vibration is taken as real and very soft. Of the nine sites that O has, only three were calculated.", "The band edges are HSE06's, by our DFT code, 5.2 eV apart. Aligned by the mean electrostatic potential, HSE06's valence-band top lies 0.82 eV below r²SCAN+rVV10's, and its conduction-band bottom 0.55 eV above r²SCAN+rVV10's, whose gap is 3.85 eV with the supercell's settings. The 4f electrons of Tm are held in the core, so any band edge, level or trapping that they would bring is left out. Unless it is said below, a deep level stays put while those edges move, so its depth changes by that edge's shift.", "The defect's levels aren't settled, since at a charge of +1 and −1 a run didn't finish or didn't settle.", "The study goes on without counting those runs of the defect, so none of the numbers below is settled. That leaves no calculated state at a charge of +1 and −1, though one there may be stable. It may lie far lower, so any formation energy below may be far too high, and any charge beyond those that were calculated is a guess. The states that are counted give no level in the gap.", "At a charge of 0, its 2 nearest H (at first 0.97 Å away) move by 0.5 to 0.7 Å inwards, and two H have formed a bond of 0.75 Å.", "Formation energy, not settled: 1.33 eV with the Fermi level in mid-gap (1.33 eV at the valence-band top and 1.33 eV at the conduction-band bottom), with a chemical potential, counted from the element at 0 K, of −2.08 eV for O, in equilibrium with elemental C, solid CO₂ from the Materials Project and solid H₂O from the Materials Project. By these energies the crystal can't form from H₂ and O₂ at 1000 K and 1 bar (−0.71 eV for H and −1.10 eV for O), so, of the growths that its competing phases allow, the one that needs the least of those gases is taken, whether or not it is the best. These energies put the crystal 22 meV per atom above its competing phases of other formulas, which is within the functional's error, so it is taken as level with them, which narrows the chemical potentials' range or fixes them.", "At a charge of +1 and −1 at least one starting structure didn't settle, or rearranged the whole cell, and is left out. It didn't settle on every site, so a lower one may have been missed.", "The remaining notes are on the crystal's structure and ground state.", "Its volume ends 7% smaller than in the measured structure from which it began. The calculation leaves out thermal and zero-point expansion."]}, "run_times": {"this_property": ["Our DFT code, r²SCAN single point, 2 runs (38 atoms): 8 s (32 k-points) and 31 s (120 k-points) on 16 vCPUs (Intel Xeon).", "Our DFT code, r²SCAN single point with band energies, 4 runs (38 atoms): from 7 s (32 k-points, bands at 22 k-points) to 22 s (32 k-points, bands at 113 k-points) on 16 vCPUs (Intel Xeon), summing to 58 s.", "Our DFT code, HSE06 single point with band energies (38 atoms, 18 k-points, bands at 3 k-points): 2.0 min on 16 vCPUs (Intel Xeon).", "Our DFT code, r²SCAN DFPT Γ-point phonons, permittivity and Born charges with their ground state (38 atoms, 32 k-points): 34 min on 16 vCPUs (Intel Xeon).", "pydefect, finite-size charge corrections, 7 runs: 4 to 5 s each on 4 vCPUs (Intel Xeon), summing to 29 s.", "Its runs, timed or not, include those on the perfect crystal, and any on an element, but not those behind its hull of competing phases."]}}